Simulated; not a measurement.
{"series": "Al0.67Sc0.33N with n La on cation sites, in a cell of 48 formula units, stress-free", "what_changes": "the number n", "about": "These values are gathered from the members' own records, and the series may have further members that aren't given here. A pair of members is compared in the methods that have both. The methods disagree on it if two put it in opposite orders, each by more than any stated margin, and it's otherwise too close to tell if one is within that margin. Signs are counted likewise. A percentage is null where the mean size is within the margin. Agreement between methods doesn't show that they're right.", "quantities": [{"quantity": "the rock salt phase's energy over the wurtzite phase's, in meV per formula unit", "methods_and_checks": ["DFT, from structures that the learned potential PET-MAD proposed. Each semilocal functional has its own relaxations, and any other method is a single point on those of r²SCAN+rVV10. Rock salt's cations are always quasi-random. The nearest checks against measurements follow, for r²SCAN+rVV10. The dopant's share past which rock salt is lower than wurtzite, against where it first appears in films: 33% off on 4 values (mark 25%). This missed our marks. It's 49% against 35 to 40% in AlScN, 37% against 58% in ZnMgO, and 19% against 30% in AlCrN."], "members": [{"member": "n = 0 (Al32Sc16N48)", "r²SCAN+rVV10": 101.9, "r²SCAN": 147.4, "PBEsol": 26.4, "LDA": 3.3, "HSE06": 109.0}, {"member": "n = 1 (Al31Sc16LaN48)", "r²SCAN+rVV10": 158.8, "r²SCAN": 202.6, "PBEsol": 81.1, "LDA": 62.5, "HSE06": 166.3}, {"member": "n = 2 (Al30Sc16La2N48)", "r²SCAN+rVV10": 218.4, "r²SCAN": 262.0, "PBEsol": 134.1, "LDA": 118.8, "HSE06": 226.2}, {"member": "n = 4 (Al28Sc16La4N48)", "r²SCAN+rVV10": 220.8, "r²SCAN": 255.5, "PBEsol": 150.2, "LDA": 136.3, "HSE06": 233.5}, {"member": "n = 6 (Al26Sc16La6N48)", "note": "No value, as the rock salt phase distorted past our own limit of 0.40 Å rms."}, {"member": "n = 8 (Al24Sc16La8N48)", "note": "Its own record lists a doubt. In r²SCAN, the rock salt phase distorted past our own limit of 0.40 Å rms.", "r²SCAN+rVV10": 198.2, "PBEsol": 137.4, "LDA": 122.8, "HSE06": 219.2}], "agreement": {"margin": 2.0, "all methods": {"on_each_member's_sign": {"agree": 5, "disagree": 0}, "on_each_pair's_order": {"agree": 8, "disagree": 2}}, "PBEsol against r²SCAN+rVV10": {"on_each_member's_sign": {"agree": 5, "disagree": 0}, "on_each_pair's_order": {"agree": 9, "disagree": 1}, "mean_difference": -73.8, "mean_absolute_difference_as_percent_of_the_mean_size": 41.1, "mean_absolute_difference_in_changes_between_members_as_percent_of_their_mean_size": 18.2}, "LDA against r²SCAN+rVV10": {"on_each_member's_sign": {"agree": 5, "disagree": 0}, "on_each_pair's_order": {"agree": 9, "disagree": 1}, "mean_difference": -90.9, "mean_absolute_difference_as_percent_of_the_mean_size": 50.6, "mean_absolute_difference_in_changes_between_members_as_percent_of_their_mean_size": 21.0}, "HSE06 against r²SCAN+rVV10": {"on_each_member's_sign": {"agree": 5, "disagree": 0}, "on_each_pair's_order": {"agree": 10, "disagree": 0}, "mean_difference": 11.2, "mean_absolute_difference_as_percent_of_the_mean_size": 6.2, "mean_absolute_difference_in_changes_between_members_as_percent_of_their_mean_size": 11.1}, "r²SCAN against r²SCAN+rVV10": {"on_each_member's_sign": {"agree": 4, "disagree": 0}, "on_each_pair's_order": {"agree": 5, "disagree": 1}, "mean_difference": 41.9, "mean_absolute_difference_as_percent_of_the_mean_size": 23.9, "mean_absolute_difference_in_changes_between_members_as_percent_of_their_mean_size": 7.8}}}, {"quantity": "the wurtzite phase's gap, in eV", "methods_and_checks": ["DFT, from structures that the learned potential PET-MAD proposed. Each semilocal functional has its own relaxations, and any other method is a single point on those of r²SCAN+rVV10. The gap counts a defect's level. The nearest checks against measurements follow. The HSE06 gap, against AlScN, AlBN, AlYN and ZnMgO films: 12% off on 13 values (mark 10%); the changes are 39% off; 7 of 8 go the right way. This missed our marks."], "members": [{"member": "n = 0 (Al32Sc16N48)", "r²SCAN+rVV10": 3.7, "r²SCAN": 3.75, "PBEsol": 3.19, "LDA": 3.14, "HSE06": 4.58}, {"member": "n = 1 (Al31Sc16LaN48)", "r²SCAN+rVV10": 3.58, "r²SCAN": 3.61, "PBEsol": 3.14, "LDA": 3.13, "HSE06": 4.43}, {"member": "n = 2 (Al30Sc16La2N48)", "r²SCAN+rVV10": 3.22, "r²SCAN": 3.26, "PBEsol": 2.78, "LDA": 2.76, "HSE06": 4.09}, {"member": "n = 4 (Al28Sc16La4N48)", "r²SCAN+rVV10": 2.98, "r²SCAN": 3.0, "PBEsol": 2.53, "LDA": 2.55, "HSE06": 3.81}, {"member": "n = 6 (Al26Sc16La6N48)", "r²SCAN+rVV10": 2.8, "r²SCAN": 2.83, "PBEsol": 2.4, "LDA": 2.39, "HSE06": 3.63}, {"member": "n = 8 (Al24Sc16La8N48)", "r²SCAN+rVV10": 2.49, "r²SCAN": 2.5, "PBEsol": 2.1, "LDA": 2.12, "HSE06": 3.24}], "agreement": {"margin": 0.03, "all methods": {"on_each_member's_sign": {"agree": 6, "disagree": 0}, "on_each_pair's_order": {"agree": 14, "disagree": 0, "too_close_to_tell": 1}}, "r²SCAN against r²SCAN+rVV10": {"on_each_member's_sign": {"agree": 6, "disagree": 0}, "on_each_pair's_order": {"agree": 15, "disagree": 0}, "mean_difference": 0.03, "mean_absolute_difference_as_percent_of_the_mean_size": 1.0, "mean_absolute_difference_in_changes_between_members_as_percent_of_their_mean_size": 3.0}, "PBEsol against r²SCAN+rVV10": {"on_each_member's_sign": {"agree": 6, "disagree": 0}, "on_each_pair's_order": {"agree": 15, "disagree": 0}, "mean_difference": -0.438, "mean_absolute_difference_as_percent_of_the_mean_size": 14.0, "mean_absolute_difference_in_changes_between_members_as_percent_of_their_mean_size": 8.7}, "LDA against r²SCAN+rVV10": {"on_each_member's_sign": {"agree": 6, "disagree": 0}, "on_each_pair's_order": {"agree": 14, "disagree": 0, "too_close_to_tell": 1}, "mean_difference": -0.447, "mean_absolute_difference_as_percent_of_the_mean_size": 14.3, "mean_absolute_difference_in_changes_between_members_as_percent_of_their_mean_size": 13.0}, "HSE06 against r²SCAN+rVV10": {"on_each_member's_sign": {"agree": 6, "disagree": 0}, "on_each_pair's_order": {"agree": 15, "disagree": 0}, "mean_difference": 0.835, "mean_absolute_difference_as_percent_of_the_mean_size": 26.7, "mean_absolute_difference_in_changes_between_members_as_percent_of_their_mean_size": 9.2}}}, {"quantity": "the barrier to uniform reversal by the layered hexagonal structure, in meV per formula unit", "methods_and_checks": ["DFT, from structures that the learned potential PET-MAD proposed. Each semilocal functional has its own relaxations, and any other method is a single point on those of r²SCAN+rVV10. A barrier is its top over the starting state, so it leaves out the larger climb from any lower structure on the way. Barriers have no measured values. The nearest checks against measurements follow, for r²SCAN+rVV10. The steepest slope of a uniform reversal's energy against its polarisation, in stress-free cells, against alloy films' coercive fields: 4.0 times as large on 9 values (mark 50%). This missed our marks. In clamped AlScN it's 6 times. Films switch by nuclei and moving walls. That slope's relative changes, against those of coercive fields: the changes are 39% off; 12 of 14 go the right way. This met our marks."], "members": [{"member": "n = 0 (Al32Sc16N48)", "r²SCAN+rVV10": 81.8, "r²SCAN": 91.2, "PBEsol": 52.7, "LDA": 46.0, "HSE06": 80.3}, {"member": "n = 1 (Al31Sc16LaN48)", "r²SCAN+rVV10": 107.5, "r²SCAN": 116.1, "PBEsol": 76.4, "LDA": 71.9, "HSE06": 105.2}, {"member": "n = 2 (Al30Sc16La2N48)", "r²SCAN+rVV10": 131.0, "r²SCAN": 139.9, "PBEsol": 93.8, "LDA": 90.0, "HSE06": 126.9}, {"member": "n = 4 (Al28Sc16La4N48)", "r²SCAN+rVV10": 151.6, "r²SCAN": 159.4, "PBEsol": 113.9, "LDA": 111.3, "HSE06": 147.9}, {"member": "n = 6 (Al26Sc16La6N48)", "r²SCAN+rVV10": 136.8, "r²SCAN": 144.3, "PBEsol": 103.5, "LDA": 99.1, "HSE06": 136.7}, {"member": "n = 8 (Al24Sc16La8N48)", "r²SCAN+rVV10": 150.9, "r²SCAN": 157.2, "PBEsol": 115.5, "LDA": 112.9, "HSE06": 147.6}], "agreement": {"margin": 2.0, "all methods": {"on_each_member's_sign": {"agree": 6, "disagree": 0}, "on_each_pair's_order": {"agree": 14, "disagree": 0, "too_close_to_tell": 1}}, "r²SCAN against r²SCAN+rVV10": {"on_each_member's_sign": {"agree": 6, "disagree": 0}, "on_each_pair's_order": {"agree": 14, "disagree": 0, "too_close_to_tell": 1}, "mean_difference": 8.08, "mean_absolute_difference_as_percent_of_the_mean_size": 6.4, "mean_absolute_difference_in_changes_between_members_as_percent_of_their_mean_size": 4.2}, "PBEsol against r²SCAN+rVV10": {"on_each_member's_sign": {"agree": 6, "disagree": 0}, "on_each_pair's_order": {"agree": 14, "disagree": 0, "too_close_to_tell": 1}, "mean_difference": -34.0, "mean_absolute_difference_as_percent_of_the_mean_size": 26.8, "mean_absolute_difference_in_changes_between_members_as_percent_of_their_mean_size": 13.1}, "LDA against r²SCAN+rVV10": {"on_each_member's_sign": {"agree": 6, "disagree": 0}, "on_each_pair's_order": {"agree": 14, "disagree": 0, "too_close_to_tell": 1}, "mean_difference": -38.1, "mean_absolute_difference_as_percent_of_the_mean_size": 30.1, "mean_absolute_difference_in_changes_between_members_as_percent_of_their_mean_size": 8.4}, "HSE06 against r²SCAN+rVV10": {"on_each_member's_sign": {"agree": 6, "disagree": 0}, "on_each_pair's_order": {"agree": 14, "disagree": 0, "too_close_to_tell": 1}, "mean_difference": -2.5, "mean_absolute_difference_as_percent_of_the_mean_size": 2.0, "mean_absolute_difference_in_changes_between_members_as_percent_of_their_mean_size": 5.7}}}, {"quantity": "the barrier on the lowest free path found, in meV per formula unit", "methods_and_checks": ["DFT, from structures that the learned potential PET-MAD proposed. Each semilocal functional has its own relaxations, and any other method is a single point on those of r²SCAN+rVV10. A barrier is its top over the starting state, so it leaves out the larger climb from any lower structure on the way. On a free path the rows of atoms needn't reverse in step, so its barrier depends on the cell's size. The main method is r²SCAN+rVV10. The other methods have only the saddle that is highest in the main one. Barriers have no measured values. The nearest checks against measurements follow, for r²SCAN+rVV10. The steepest slope of a uniform reversal's energy against its polarisation, in stress-free cells, against alloy films' coercive fields: 4.0 times as large on 9 values (mark 50%). This missed our marks. In clamped AlScN it's 6 times. Films switch by nuclei and moving walls. That slope's relative changes, against those of coercive fields: the changes are 39% off; 12 of 14 go the right way. This met our marks."], "members": [{"member": "n = 0 (Al32Sc16N48)", "r²SCAN+rVV10": 60.0, "r²SCAN": 58.1, "PBEsol": 56.9, "HSE06": 56.9}, {"member": "n = 1 (Al31Sc16LaN48)", "r²SCAN+rVV10": 72.7, "r²SCAN": 68.5, "PBEsol": 69.4, "LDA": 73.2, "HSE06": 66.7}, {"member": "n = 2 (Al30Sc16La2N48)", "r²SCAN+rVV10": 62.7, "r²SCAN": 60.1, "PBEsol": 60.4, "LDA": 62.6, "HSE06": 59.6}, {"member": "n = 4 (Al28Sc16La4N48)", "r²SCAN+rVV10": 58.4, "r²SCAN": 55.1, "PBEsol": 55.5, "LDA": 58.0, "HSE06": 54.2}, {"member": "n = 6 (Al26Sc16La6N48)", "r²SCAN+rVV10": 38.3, "r²SCAN": 34.2, "PBEsol": 37.5, "LDA": 40.1, "HSE06": 33.2}, {"member": "n = 8 (Al24Sc16La8N48)", "r²SCAN+rVV10": 35.6, "r²SCAN": 33.0, "PBEsol": 32.3, "LDA": 34.5, "HSE06": 31.1}]}, {"quantity": "the polarisation that reverses by the layered hexagonal structure, in μC/cm²", "methods_and_checks": ["DFT, from structures that the learned potential PET-MAD proposed. Each semilocal functional has its own relaxations, and any other method is a single point on those of r²SCAN+rVV10. The nearest checks against measurements follow, for r²SCAN+rVV10. The polarisation, against the remanent one of AlScN, AlBN, AlYN, AlGdN, GaScN and ZnMgO films: 7% off on 15 values (mark 10%); the changes are 37% off; 6 of 6 go the right way. This met our marks."], "members": [{"member": "n = 0 (Al32Sc16N48)", "r²SCAN+rVV10": 110.5, "r²SCAN": 111.3, "PBEsol": 108.4, "LDA": 108.6}, {"member": "n = 1 (Al31Sc16LaN48)", "r²SCAN+rVV10": 109.4, "r²SCAN": 110.0, "PBEsol": 107.5, "LDA": 107.9}, {"member": "n = 2 (Al30Sc16La2N48)", "r²SCAN+rVV10": 107.5, "r²SCAN": 108.0, "PBEsol": 105.4, "LDA": 106.0}, {"member": "n = 4 (Al28Sc16La4N48)", "r²SCAN+rVV10": 104.3, "r²SCAN": 104.7, "PBEsol": 102.5, "LDA": 103.3}, {"member": "n = 6 (Al26Sc16La6N48)", "r²SCAN+rVV10": 100.6, "r²SCAN": 101.1, "PBEsol": 99.0, "LDA": 99.6}, {"member": "n = 8 (Al24Sc16La8N48)", "r²SCAN+rVV10": 95.9, "r²SCAN": 96.1, "PBEsol": 94.3, "LDA": 95.2}], "agreement": {"margin": 0.3, "all methods": {"on_each_member's_sign": {"agree": 6, "disagree": 0}, "on_each_pair's_order": {"agree": 15, "disagree": 0}}, "r²SCAN against r²SCAN+rVV10": {"on_each_member's_sign": {"agree": 6, "disagree": 0}, "on_each_pair's_order": {"agree": 15, "disagree": 0}, "mean_difference": 0.5, "mean_absolute_difference_as_percent_of_the_mean_size": 0.5, "mean_absolute_difference_in_changes_between_members_as_percent_of_their_mean_size": 3.5}, "PBEsol against r²SCAN+rVV10": {"on_each_member's_sign": {"agree": 6, "disagree": 0}, "on_each_pair's_order": {"agree": 15, "disagree": 0}, "mean_difference": -1.85, "mean_absolute_difference_as_percent_of_the_mean_size": 1.8, "mean_absolute_difference_in_changes_between_members_as_percent_of_their_mean_size": 4.0}, "LDA against r²SCAN+rVV10": {"on_each_member's_sign": {"agree": 6, "disagree": 0}, "on_each_pair's_order": {"agree": 15, "disagree": 0}, "mean_difference": -1.27, "mean_absolute_difference_as_percent_of_the_mean_size": 1.2, "mean_absolute_difference_in_changes_between_members_as_percent_of_their_mean_size": 7.8}}}]}